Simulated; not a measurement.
{"formula": "CaLa4Y", "space_group": "P4/mmm", "property": "magnetic ground state among collinear orders", "method": {"name": "r²SCAN", "program": "dft", "known_error": "On metals with no moment on V to Ni or in an f shell in our tests, it told rightly whether a magnet has a net moment or is an antiferromagnet in 4 of 7, gave moments to 7 of 18 that have no magnetic order, and made weak magnets' moments several times too large. Its competing phases and elements may have used any of our builds. Put on one zero, their energies agreed within 0.13 meV per atom in nine of ten, but about one magnetic run in fifty ended in another state."}, "notes": ["The moments are spins alone, and a site's is that within a sphere whose radius is about 0.4 of its atom's shortest bond.", "A label such as La1 counts that element's sites, in the structure's order.", "r²SCAN can give a metal moments that are too large, or that the real one lacks, and can choose the wrong order."], "caution": "Some of these results are doubtful; see the notes after them.", "values": {"magnetic_order": "antiferromagnetic", "kind_of_order_is_decided_in_this_method": true, "net_moment_μB_per_formula_unit": 0.0, "site_moments_μB": {"La1": [0.07, -0.07], "La2": [0.22, -0.22], "Y": [0.59, -0.59]}, "list_of_orders": [{"order": "the ground state's order (spins opposed in none of the Y–Y pairs at 3.76 Å, all of the La2–Y pairs at 5.13 Å and all of the La2–La2 pairs at 5.91 Å)", "energy_meV_per_magnetic_atom": -0.4}, {"order": "parallel spins", "energy_meV_per_magnetic_atom": 0}, {"order": "spins opposed in half of the Y–Y pairs at 3.76 Å (no moment on La and 0.3 μB on Y)", "energy_meV_per_magnetic_atom": 36}]}, "structure": {"cell": {"a": 3.775, "c": 16.091}, "sites": [["Ca", "1a", 0, 0, 0], ["La", "2g", 0, 0, 0.3384], ["La", "2h", 0.5, 0.5, 0.1819], ["Y", "1d", 0.5, 0.5, 0.5]], "relaxed_in": "r²SCAN", "starting_structure": "a calculated one from the Alexandria database"}, "ground_state": {"method": "r²SCAN", "program": "dft", "energy_above_hull_meV_per_atom": 25}, "notes_on_the_results": {"notes": ["By their coarse meshes of k-points, the list's energies can be several meV off.", "Spins are parallel out to 16.01 Å, and opposed in all of the Y–Y pairs at 16.09 Å and in all at 16.53 Å. The spins form alternating (001) layers, 16.1 Å apart.", "This is the lowest state found from 15 collinear starts. The list's distances and energies, per Y, are from rougher runs with fewer k-points, on the structure relaxed from parallel spins. With the two compared states relaxed and with the full k-points, this state lies 4.6 meV per Y below parallel spins. The list leaves out further states, from +48 up."]}}